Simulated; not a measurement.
{"formula": "Na3MoO4Cl", "space_group": "P4/nmm", "property": "relaxed structure and formation energy", "method": {"name": "r²SCAN", "program": "dft", "known_error": "On oxides and halides in our tests, it missed measured formation enthalpies by 0.07 eV per atom and volumes by 1% on average. Its competing phases and elements may have used any of our builds. Put on one zero, their energies agreed within 0.13 meV per atom in nine of ten, but about one magnetic run in fifty ended in another state."}, "notes": ["A learned potential took the relaxation's first steps, and DFT finished it. No distortion of lower symmetry was looked for, except any that an order of spins or orbitals brings, so the crystal may be unstable against one.", "The hull is built from a list of measured and predicted phases of these elements, in the same method. Most of those were relaxed by a learned potential and then loosely by DFT, which in a few left the potential's cell as it was.", "In our tests the cohesive energies of 22 transition metals missed by 0.4 eV per atom on average, and a compound carries its elements' errors in proportion.", "A label such as Na1 counts that element's sites, in the structure's order.", "The formation energy is relative to bcc Na, bcc Mo, O₂ molecules and Cl₂ molecules.", "Our list of phases has no other structure of this formula, so none was compared.", "In a wide-gap oxide of Ti, V, Nb, Ta, Mo or W, the gap in r²SCAN is typically 0 to 15% below the measured edge of absorption, by our tests."], "values": {"formation_energy_eV_per_atom": -2.206, "energy_above_hull_meV_per_atom": 1, "cohesive_energy_eV_per_atom": 4.6, "band_gap_eV": 4.8, "gap_is_direct": false, "least_direct_gap_eV": 4.82, "density_g_per_cm3": 2.98, "volume_Å3_per_atom": 16.38, "magnetic_order": "none", "dimensions_of_bonding": 3, "is_polar": false, "nearest_neighbours_Å": {"Mo–O": 1.77, "Na–O": 2.33, "Na–Cl": 2.57}, "neighbours": {"Na1": "4 O at 2.33 Å and 2 Cl at 2.57 and 2.73 Å [NaO₄Cl₂ octahedron, angles 82 to 98°]", "Na2": "4 O at 2.49 Å and 2 Cl at 2.77 Å [NaO₄Cl₂ octahedron, angles 79 to 101°]", "Mo": "4 O at 1.77 Å [MoO₄ tetrahedron]", "O": "1 Mo at 1.77 Å and 3 Na (1 at 2.33 and 2 at 2.49 Å)", "Cl": "6 Na (1 at 2.57, 1 at 2.73 and 4 at 2.77 Å)"}, "shortest_distances_of_other_pairs_Å": {"Na–Na": 3.24, "Na–Mo": 3.74}, "lowest_mixture_of_other_formulas": [{"formula": "Na2MoO4", "space_group": "Fd-3m", "share_of_atoms": 0.778, "formation_energy_eV_per_atom": -2.239, "structure_is_from": "the Materials Project"}, {"formula": "NaCl", "space_group": "Fm-3m", "share_of_atoms": 0.222, "formation_energy_eV_per_atom": -2.098, "structure_is_from": "the Materials Project"}], "energy_above_that_mixture_meV_per_atom": 1}, "measured": ["Measured at an unlisted temperature: a = 7.494 Å and c = 5.341 Å (Han et al., Journal of Solid State Chemistry, 2016; COD 1561543). The relaxed volume is 1.7% smaller. In the measured cell, the relaxed fractional coordinates put every atom within 0.05 Å of its measured place.", "Measured: volume 16.66 Å³/atom (296 K, diffraction)."], "structure": {"origin_choice": 2, "cell": {"a": 7.456, "c": 5.304}, "sites": [["Na", "2c", 0.25, 0.25, 0.3566], ["Na", "4d", 0, 0, 0], ["Mo", "2b", 0.75, 0.25, 0.5], ["O", "8i", 0.25, 0.5602, 0.299], ["Cl", "2c", 0.25, 0.25, 0.8415]], "relaxed_in": "r²SCAN", "before_relaxation": {"source": "a measured one from the Crystallography Open Database", "space_group": "P4/nmm", "origin_choice": 2, "cell": {"a": 7.494, "c": 5.341}, "sites": [["Na", "2c", 0.25, 0.25, 0.3642], ["Na", "4d", 0, 0, 0], ["Mo", "2b", 0.75, 0.25, 0.5], ["O", "8i", 0.25, 0.5616, 0.3025], ["Cl", "2c", 0.25, 0.25, 0.8478]]}}, "notes_on_the_results": {"notes": ["Through its 4 O and 2 Cl, Na1 shares faces with 4 Na, and corners with 6 Na (Na–Cl–Na 108 to 180°) and 4 Mo. Through its 4 O and 2 Cl, Na2 shares faces with 2 Na, edges with 4 Na, and corners with 4 Na (Na–Cl–Na 108 to 145°) and 4 Mo. Through its 4 O, Mo shares corners with 12 Na.", "The relaxed crystal is itself among the listed phases, and the Materials Project or the COD lists a sample in its space group.", "No moments survive from a start with parallel spins.", "The band gap is indirect, from Z to Γ. The least direct gap lies at Γ."]}, "run_times": {"relaxation_and_ground_state": ["r²SCAN single point, 2 runs (18 atoms): 9 s (175 k-points) and 10 s (45 k-points, spin-polarised) on 4 vCPUs (AMD EPYC).", "r²SCAN relaxation (18 atoms, 45 k-points, 4 steps): 8 s on 4 vCPUs (AMD EPYC).", "r²SCAN single point with band energies (18 atoms, 45 k-points, bands at 44 k-points): 9 s on 16 vCPUs (Intel Xeon).", "r²SCAN single point with band energies (18 atoms, 45 k-points, bands at 23 k-points): 8 s on 4 vCPUs (AMD EPYC).", "Together these used 4.7 vCPU-minutes."]}}